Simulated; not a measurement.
{"formula": "CaB3O4(OH)3·H2O", "space_group": "P2_1", "property": "refractive index and optical absorption", "method": {"name": "r²SCAN by independent particles, moved to HSE06's gap, without excitons, local fields, phonons or spin–orbit coupling", "program": "dft", "known_error": "In our tests on 54 crystals with direct gaps over 1.2 eV, it missed the refractive index measured below the gap by 3% on average, while Abbe numbers were about a quarter too high, and absorption near the edge was often only half the measured."}, "notes": ["The onsets share the error of HSE06's gap. In our tests on 19 crystals other than halides to which it gave over 6 eV, HSE06 missed the measured gap, mostly an edge of absorption, by 0.65 eV on average, and was usually too narrow.", "The remaining notes are on the crystal's structure and ground state.", "The gap in r²SCAN is typically 20 to 30% too narrow, by our tests."], "structure": {"cell": {"a": 6.063, "b": 11.203, "c": 8.726, "beta": 110.3}, "sites": [["Ca", "2a", 0.2389, -0.0004, 0.3852], ["Ca", "2a", 0.2359, 0.0806, 0.8842], ["H", "2a", 0.1782, 0.6833, 0.0615], ["H", "2a", 0.1549, 0.3652, 0.6372], ["H", "2a", 0.2016, 0.2645, 0.3279], ["H", "2a", 0.1945, 0.8147, 0.8208], ["H", "2a", 0.2663, 0.7565, 0.3174], ["H", "2a", 0.3637, 0.2061, 0.1687], ["H", "2a", 0.3627, 0.869, 0.6682], ["H", "2a", 0.4691, 0.2844, 0.7806], ["H", "2a", 0.4772, 0.8095, 0.0396], ["H", "2a", 0.472, 0.2634, 0.5512], ["B", "2a", 0.0009, 0.7353, 0.5279], ["B", "2a", -0.0018, 0.3382, 0.029], ["B", "2a", 0.1828, 0.5704, 0.4184], ["B", "2a", 0.185, 0.4962, 0.9149], ["B", "2a", 0.3365, 0.6162, 0.712], ["B", "2a", 0.3361, 0.4565, 0.2113], ["O", "2a", 0.0134, 0.1369, 0.5907], ["O", "2a", 0.0127, 0.9323, 0.0937], ["O", "2a", 0.0277, 0.7193, 0.0464], ["O", "2a", 0.01, 0.3527, 0.5473], ["O", "2a", 0.2059, 0.2133, 0.4209], ["O", "2a", 0.1826, 0.5311, 0.2708], ["O", "2a", 0.183, 0.5397, 0.7687], ["O", "2a", 0.1988, 0.8657, 0.9138], ["O", "2a", 0.227, 0.3409, 0.162], ["O", "2a", 0.224, 0.7317, 0.6636], ["O", "2a", 0.3573, 0.5186, 0.0623], ["O", "2a", 0.3616, 0.5562, 0.5635], ["O", "2a", 0.4052, 0.806, 0.3594], ["O", "2a", 0.4008, 0.2729, 0.8666], ["O", "2a", 0.4286, 0.9492, 0.6683], ["O", "2a", 0.4285, 0.1255, 0.1677]], "relaxed_in": "r²SCAN", "starting_structure": "a measured one from the Crystallography Open Database"}, "values": {"refractive_index_at_long_wavelengths": 1.59, "electronic_permittivity": 2.52, "refractive_index_at_589_nm": 1.6, "refractive_index_at_589_nm_by_polarisation": {"along b": 1.59, "at 29° from a": 1.59, "at 49° from c": 1.61}, "birefringence_at_long_wavelengths": 0.025, "birefringence_at_589_nm": 0.026, "abbe_number": 88, "onset_of_direct_absorption_at_1_per_μm_eV": 8.1, "onset_above_band_gap_eV": 0.53, "onset_of_direct_absorption_at_10_per_μm_eV": 9.03, "direct_absorption_at_589_nm_per_μm": 0, "efficiency_of_an_ideal_solar_cell_0.5_μm_thick_by_direct_absorption_percent": 0.0}, "measured": ["Measured on Ca2B6O11(H2O)5 (colemanite, P21/c): refractive index 1.592 (at 589 nm).", "Measured on Ca2B6O11(H2O)5 (colemanite, P21/c): size of the birefringence 0.028 (single crystal, at 589 nm, natural mineral, gamma minus alpha).", "Measured on CaB3O4(OH)3(H2O) (colemanite, P21/c): size of the birefringence 0.028 (single crystal, at 589 nm)."], "ground_state": {"method": "r²SCAN", "program": "dft", "energy_above_hull_meV_per_atom": 1, "magnetic_order": "none"}, "notes_on_the_results": {"notes": ["Every transition is moved up by 1.23 eV, which makes the least direct gap 7.60 eV, as in HSE06. The band gap in HSE06 is 7.57 eV, and without phonons nothing is absorbed between the two.", "The transition across r²SCAN's least direct gap, at Γ, is weak: its Kane energy 2|p|²/m is 0.06 eV, as a mean over polarisations. The first transition at that point whose mean Kane energy is 1 eV or more lies 0.65 eV higher.", "Direct absorption that is under 1 per μm, but can still matter in a thick piece, begins at the least direct gap of 7.60 eV.", "Some polarisation reaches 1 per μm at 7.83 eV, and at 8.33 eV all of them do, a spread of 0.50 eV. The first polarisation lies at 8° from a and the last along b, 90° apart.", "Up to 15 eV, the mean ε₂, smoothed by 0.1 eV, has a peak of 2.5 at 10.5 eV."]}, "run_times": {"this_property": ["HSE06 single point with band energies (68 atoms, 12 k-points, bands at 8 k-points): 1.8 min on 16 vCPUs (Intel Xeon).", "r²SCAN single point with independent-particle optics (68 atoms, 40 k-points, 319 bands, k·p interpolation between the k-points): 2.4 min on 16 vCPUs (Intel Xeon).", "r²SCAN single point with independent-particle optics (68 atoms, 40 k-points, 1 k-point for the optics, 130 empty bands): 26 s on 16 vCPUs (AMD EPYC).", "Together these used 73 vCPU-minutes."]}}